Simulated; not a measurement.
{"formula": "Ba2FeCmO6", "space_group": "Fm-3m", "property": "magnetic ground state among collinear orders", "method": {"name": "r²SCAN+U (U = 2.5 eV on Fe)", "program": "dft", "known_error": "On oxides and halides with a U in our tests, it told rightly whether a magnet has a net moment or is an antiferromagnet in 158 of 184, missed measured ordered moments by 0.3 μB on average, and gave an order to 10 of 11 that really have none."}, "notes": ["The moments are spins alone, and a site's is that within a sphere whose radius is about 0.4 of its atom's shortest bond.", "The values with spin–orbit coupling rest on a further run, with no atom moved and the spins started along c. All the others leave it out.", "The polarisation is averaged over about 0.1 eV.", "Nearly all the compounds of Cm from which the hull is built are copies of like elements' compounds, so a missing competing phase is likelier than usual.", "The fillings of the 5f orbitals in these states weren't compared, so some of the difference between them may not be a coupling of the spins."], "caution": "Some of these results are doubtful; see the notes after them.", "structure": {"cell": {"a": 8.319}, "sites": [["Ba", "8c", 0.25, 0.25, 0.25], ["Fe", "4a", 0, 0, 0], ["Cm", "4b", 0.5, 0.5, 0.5], ["O", "24e", 0.2375, 0, 0]], "relaxed_in": "r²SCAN+U (U = 2.5 eV on Fe)", "starting_structure": "a guess, made by putting other elements into another crystal's structure, with its cell estimated from like compounds, by learned potentials and a fit to DFT's volumes"}, "values": {"magnetic_order": "ferromagnetic", "kind_of_order_is_decided_in_this_method": true, "net_moment_μB_per_formula_unit": 10.0, "magnetisation_T": 0.81, "site_moments_μB": {"Fe": 3.68, "Cm": 5.57, "O": -0.03}, "spin_polarisation_at_fermi_level_percent": 100, "whole_band_gap_of_the_insulating_spin_eV": 2.68, "with_spin_orbit": {"sizes_of_spin_moments_μB": {"Fe": 3.71, "Cm": 5.3}, "net_spin_moment_μB_per_formula_unit": 9.83}, "without_it_on_the_same_k_points": {"sizes_of_spin_moments_μB": {"Fe": 3.69, "Cm": 5.57}, "net_spin_moment_μB_per_formula_unit": 10.0}, "list_of_orders": [{"order": "parallel spins", "energy_meV_per_magnetic_atom": 0}, {"order": "spins opposed in 1/6 of the Cm–Fe pairs at 4.16 Å", "energy_meV_per_magnetic_atom": 48}, {"order": "spins opposed in 1/3 of the Cm–Fe pairs at 4.16 Å", "energy_meV_per_magnetic_atom": 104}, {"order": "spins opposed in half of the Cm–Fe pairs at 4.16 Å", "energy_meV_per_magnetic_atom": 154}, {"order": "Cm opposed to Fe (spins opposed in all of the Cm–Fe pairs at 4.16 Å)", "energy_meV_per_magnetic_atom": 447}]}, "ground_state": {"method": "r²SCAN+U", "program": "dft", "energy_above_hull_meV_per_atom": 0}, "notes_on_the_results": {"notes": ["By their coarse meshes of k-points, the list's energies can be several meV off.", "The pairs that O bridges at over 140° are Cm–O–Fe at 4.16 Å (180°).", "This is the lowest state found from six collinear starts. The list's distances and energies, per Fe or Cm atom, are from rougher runs with fewer k-points, on the structure relaxed from parallel spins. With the two compared states relaxed and with the full k-points, the best other state (spins opposed in 1/3 of the pairs at 4.16 Å) lies 40 meV per Fe or Cm atom higher. The list leaves out further states, from +267 up.", "The electrons with a U may settle in several states, and this is the lowest that a search found in this cell.", "It is a half-metal, with its gap in the minority spin.", "The crystal comes out as a metal with its U, which suits insulators: a U favours moments, and an order of charges or orbitals that would open a gap can be missed."]}}